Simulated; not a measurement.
{"formula": "Fe2Sb3", "space_group": "R-3c", "property": "magnetic moments under pressure", "method": {"name": "r²SCAN, from cells of slightly less and more volume with the shape and atoms relaxed, at 0 K", "program": "dft", "known_error": "In our tests of r²SCAN on three strongly magnetic metals, the net moment's fall with pressure was within 12% of the measured one in two of them, but three times too small in YFe₂, and in 29 crystals whose d ln m/d ln V was 1 or more, another meta-GGA found no magnetic order in half, and typically differed by a factor of two in the rest."}, "notes": ["The values leave out spin–orbit coupling.", "The remaining notes are on the crystal's structure and ground state.", "r²SCAN puts the magnetic metals Cr, Fe and Co too low in energy beside many of their compounds, so one that has been made can seem unstable, most of all where that element is among its competing phases.", "r²SCAN can give a metal moments that are too large, or that the real one lacks, and can choose the wrong order."], "values": {"log_moment_slope_with_log_volume": 1.28, "hydrostatic_bulk_modulus_GPa": 68.9}, "structure": {"cell": {"a": 6.734, "c": 15.946}, "sites": [["Fe", "12c", 0, 0, 0.1719], ["Sb", "18e", 0.3461, 0, 0.25]], "relaxed_in": "r²SCAN", "starting_structure": "a calculated one from the Open Quantum Materials Database"}, "ground_state": {"method": "r²SCAN", "program": "dft", "energy_above_hull_meV_per_atom": 109, "magnetic_order": "antiferromagnetic"}, "notes_on_the_results": {"notes": ["With 2% less and more volume (steps of 0.02 in ln V), and the shape and atoms relaxed, in the same magnetic order, the pressure changes by +1.44 and −1.31 GPa, which is a bulk modulus of 68.9 GPa. Each 1% of volume changes a by 0.35% and c by 0.29%.", "The integral of the spin density's size, which is 1.15 μB per atom, changes by −2.63% when squeezed and by +2.47% when stretched, so d ln m/d ln V is 1.28."]}, "run_times": {"this_property": ["r²SCAN relaxation in a fixed cell, 5 runs (10 atoms, 448 k-points, spin-polarised): from 27 s (1 step) to 74 s (3 steps) on 16 vCPUs (Intel Xeon), summing to 4.5 min."]}}